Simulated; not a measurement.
{"formula": "Ba2IrGa3", "space_group": "P6_3/mmc", "property": "orbital make-up of the electronic states", "method": {"name": "r²SCAN, with Löwdin's projections of the states", "program": "our DFT code", "known_error": "In our tests on 61 crystals, our DFT code and VASP agreed within 0.05 eV on a centre and 1 point on a share nine times in ten, but another choice of orbitals often changes a share by 10 to 60% of itself, and typically moves a centre by 0.1 eV, or by 0.3 for an early metal's d and 0.7 for a metal's p."}, "notes": ["Our DFT code projects the states on free atoms' orbitals, made orthogonal by Löwdin's method, and our own script averages over energy, so counts and shares are approximate.", "A shell's centre is the mean energy of the middle 80% of its filled states, over all its element's atoms, and its marks are the means around their 10% and 90% points. Its count includes its share of the bonds, so a formally empty shell has one too.", "Energies are from the Fermi level, and states are counted down to −12 eV, or −17 for Ba 5p, Ga 4s and Ga 4p. A shell may have gaps between its marks, so its centre is a mean and needn't be a level. Weight in a distant band can pull a mark far out, and the centre too.", "Densities of states are of both spins, and are converged to about 5%, except beside narrow peaks and in dips. Those at the Fermi level are averaged over about 0.1 eV, so beside a steep edge they take in its tail.", "The rest of the states lies in shells that aren't named, such as most elements' outer s, or in no orbital, as between the atoms. Most metals' empty p shells aren't projected on, so their neighbours' counts and shares take in part of that weight.", "The empty d shell of Ba is projected on for the shares, and not for the counts.", "The d shell of Ba is wide enough to take in part of the neighbours' states, so its weight at the Fermi level can be too high.", "These states are calculated without spin–orbit coupling, which would split Ba 5p and Ir 5d."], "values": {"filled_shells": {"Ba 5p": {"electrons_per_atom": 5.9, "centre_eV": -13.78, "lower_mark_eV": -14.4, "upper_mark_eV": -12.9}, "Ir 5d": {"electrons_per_atom": 8.2, "centre_eV": -2.28, "lower_mark_eV": -4.1, "upper_mark_eV": -1.1}, "Ga 4s": {"electrons_per_atom": 1.3, "centre_eV": -5.93, "lower_mark_eV": -9.1, "upper_mark_eV": -2.2}, "Ga 4p": {"electrons_per_atom": 2.5, "centre_eV": -2.48, "lower_mark_eV": -8.3, "upper_mark_eV": -0.3}}, "states_at_the_fermi_level_per_eV_per_atom": 0.62, "mean_states_per_eV_per_atom_in_ranges_from_the_fermi_level": {"−1.5 to 0 eV": 0.52, "−0.3 to 0 eV": 0.6, "0 to 0.3 eV": 0.55, "0 to 1.5 eV": 0.45}, "shares_at_the_fermi_level_percent": {"Ga 4p": 43, "Ba 5d": 28, "Ir 5d": 17, "Ga 4s": 5, "the rest": 6}, "states_at_the_fermi_level_per_eV_per_atom_of_its_element": {"Ba 5d": 0.53, "Ir 5d": 0.62, "Ga 4s": 0.06, "Ga 4p": 0.54}}, "structure": {"cell": {"a": 6.235, "c": 8.667}, "sites": [["Ba", "4f", "1/3", "2/3", 0.0426], ["Ir", "2a", 0, 0, 0], ["Ga", "6h", 0.8597, 0.7194, 0.25]], "relaxed_in": "r²SCAN", "starting_structure": "a calculated one from the Alexandria database"}, "ground_state": {"method": "r²SCAN", "program": "our DFT code", "energy_above_hull_meV_per_atom": 60, "magnetic_order": "none"}, "notes_on_the_results": {"notes": ["Within 1.5 eV of the Fermi level the density of states, per eV and atom and averaged over about 0.1 eV, is highest (0.70) at −0.65 eV. It stays above half of that from −1.18 to +0.38 eV. Within 1.5 eV of the Fermi level it is lowest (0.19) at the upper end of that range."]}, "run_times": {"this_property": ["Our DFT code, r²SCAN single point with density of states, 2 runs (12 atoms, 196 k-points, 1,152-point k-mesh for the density of states): 18 to 22 s each on 16 vCPUs (AMD EPYC).", "Of these, the runs added for the analysis of the shells (methods run: r²SCAN) used 5.9 vCPU-minutes.", "Of these, the runs added for the analysis of the Fermi level (methods run: r²SCAN) used 4.8 vCPU-minutes.", "A calculation may also rest on runs that weren't added for it."]}}